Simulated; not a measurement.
{"formula": "BeGeN2", "space_group": "I-42d", "property": "self-trapping of a carrier as a small polaron", "of": {"carrier": "electron"}, "method": {"name": "r²SCAN supercell at one k-point, searched from several distortions in PBEsol, with the carrier's self-interaction avoided by taking its energy from an orbital of the distorted, neutral cell and its forces from a run with a twentieth of it, and corrected for the cell's size", "program": "VASP 6.6.1, with our DFT code for the permittivities, and pydefect 0.10.1 for the correction", "known_error": "In 34 cases in oxides and halides, of which only three were free holes, it agreed with measurement on whether a carrier traps itself."}, "notes": ["A starting distortion around a single atom was calculated for Ge and Be, and for no other element.", "The remaining notes are on the crystal's structure and ground state.", "The gap in r²SCAN is typically 20 to 30% too narrow, by our tests."], "caution": "Some of these results are doubtful; see the notes after them.", "values": {"trapping_energy_eV": 0.0}, "structure": {"cell": {"a": 4.177, "c": 8.429}, "sites": [["Be", "4a", 0, 0, 0], ["Ge", "4b", 0, 0, 0.5], ["N", "8d", 0.2321, 0.25, 0.125]], "relaxed_in": "r²SCAN", "starting_structure": "a calculated one from the Alexandria database"}, "ground_state": {"method": "r²SCAN", "program": "our DFT code", "energy_above_hull_meV_per_atom": 0, "magnetic_order": "none"}, "notes_on_the_results": {"notes": ["The supercell has 96 atoms, and its images lie 9.8 Å apart. In that cell, at one mean-value k-point, away from Γ, VASP relaxed three starting distortions with PBEsol, and then with r²SCAN the lowest that stayed localised and the likeliest that didn't. In r²SCAN, at that k-point, the undistorted cell's lowest empty orbital is 60% on Ge, 29% on N and 12% on Be, counting only what lies within spheres about the atoms, which would miss much of it if it is s-like.", "No self-trapped electron was found. Held on and around one N (one with 2 Be and 2 Ge neighbours), it costs 0.51 eV more than a free electron at the conduction-band bottom, and is on the verge of spreading out. So the trapping energy is given as 0. A large polaron, wider than the cell, isn't ruled out.", "Another form of this crystal is 3 meV per atom lower, so this one may be unstable to a distortion that this supercell can't hold."]}, "run_times": {"this_property": ["Our DFT code, r²SCAN single point (8 atoms, 128 k-points): 6 s on 4 vCPUs (AMD EPYC).", "Our DFT code, r²SCAN DFPT Γ-point phonons, permittivity and Born charges with their ground state (8 atoms, 128 k-points, further k-points of its own for the field's response): 21 s on 4 vCPUs (AMD EPYC).", "pydefect, finite-size charge corrections, 3 runs: 4 to 5 s each on 4 vCPUs (AMD EPYC), summing to 13 s."]}}